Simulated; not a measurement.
{"material": "amorphous Hf₀.₆P₀.₄O₂.₂ on GaN", "family": "amorphous insulators on GaN and silicon carbide", "design": {"channel": "GaN", "host": "Hf", "guest": "P", "share": 0.4, "nitrogen": 0}, "what": "one cell of amorphous Hf₀.₆P₀.₄O₂.₂", "formula": "Hf18O66P12", "method": "Quenched from the melt with the learned potential PET-MAD, which also gave the vibrations, and relaxed with its cell in r²SCAN (our DFT code). The gap with vibrations is from one snapshot, so its difference from the gap at rest is noisy. A gap is at Γ. It passes over one filled level for every 20 anions, and up to as many empty ones that are spread over fewer than ten atoms. The optical permittivity is from r²SCAN in VASP.", "check_against_measurements": {"summary": "Barriers for holes were compared with 18 photoemission values from three groups, mostly of simple oxides on GaN. A change of insulator within one group's values was 0.63 eV off, against 1.03 eV for predicting no change, but among the metal oxides alone it was hardly better than predicting no change. Barriers for electrons failed the same check (1.6 eV off, no better than no change), and oxynitrides, the interface's own dipole and the other properties are unchecked.", "properties": {"barrier for holes": {"bar": "missed, with an error in a change of 0.63 eV, where 0.5 was allowed and predicting no change gives 1.03", "least_change_taken_as_resolved": "0.65 eV"}}, "failed": {"barrier for electrons": "an error in a change of 1.63 eV, against a bar of 0.50 and 1.60 for predicting no change"}}, "known_limit": "Against 12 measured cases on GaN and SiC, ten of this method's conduction edges were within about 0.8 eV, as often high as low. MgO's was about 3 eV too low, and that of an oxide of Al and Ti 1.5 eV too high. So a change in the barrier for electrons between insulators was no better than predicting none.", "caveats": ["By our own rule, a cell is partly crystallised if its cations' strongest Bragg peak is over half a perfect crystal's. Glassy ones have 0.15 to 0.4 of it, and some lie between.", "The hybrid's gaps of these glasses can miss those of real films by about 2 eV either way. Silica's is 9.9 eV against a measured 8.9 (Afanas'ev and Stesmans, 2000), and MgO's barriers on GaN are 2.3 eV for holes and 0.1 for electrons, against a measured 1.2 and 2.8 (Supardan and colleagues, 2019)."], "quench_ps": 14.1, "partly_crystallised": false, "density_g_cm3": 5.367, "optical_permittivity_zz": 2.91, "gap_ev": {"r2scan": 5.368, "hse06": 6.512, "dielectric_dependent_pbe0": 8.218, "dielectric_dependent_pbe0_with_vibrations": 7.853}, "cations": {"Hf": {"anions_around": 5.944, "median_bond_angstrom": 2.081}, "P": {"anions_around": 4.0, "median_bond_angstrom": 1.53}}, "largest_force_left_ev_angstrom": 0.06, "structure_from_learned_potential": {"lattice_angstrom": [[11.175, 0.0, 0.0], [0.0, 11.175, 0.0], [0.0, 0.0, 11.175]], "sites_fractional": [["O", 0.4204, 0.428, 0.6346], ["P", 0.4478, 0.2285, 0.2934], ["O", 0.149, 0.8312, 0.6101], ["O", 0.1561, 0.8484, 0.0901], ["Hf", 0.8527, 0.673, 0.0366], ["P", 0.4585, 0.0221, 0.1582], ["O", 0.1172, 0.5609, 0.2549], ["O", 0.0506, 0.8398, 0.3643], ["O", 0.9423, 0.7722, 0.1614], ["O", 0.1662, 0.3273, 0.6262], ["Hf", 0.8442, 0.0207, 0.8196], ["O", 0.3848, 0.5658, 0.2251], ["P", 0.4128, 0.6992, 0.2154], ["O", 0.4652, 0.3608, 0.2758], ["O", 0.8922, 0.1811, 0.8765], ["Hf", 0.363, 0.0126, 0.8542], ["Hf", 0.0865, 0.9793, 0.0023], ["O", 0.4701, 0.6029, 0.5111], ["Hf", 0.5741, 0.7491, 0.4668], ["O", 0.3844, 0.6344, 0.7185], ["O", 0.9084, 0.4371, 0.8438], ["Hf", 0.8625, 0.8593, 0.3135], ["O", 0.0544, 0.132, 0.0957], ["O", 0.5417, 0.9611, 0.8149], ["O", 0.4068, 0.8434, 0.4873], ["O", 0.7178, 0.8029, 0.0503], ["O", 0.0059, 0.3431, 0.4423], ["O", 0.944, 0.575, 0.5248], ["O", 0.3997, 0.1786, 0.8138], ["O", 0.8201, 0.1971, 0.4758], ["Hf", 0.1865, 0.2246, 0.4555], ["O", 0.3874, 0.0096, 0.0443], ["O", 0.2545, 0.5792, 0.5612], ["O", 0.2739, 0.5973, 0.9465], ["O", 0.4426, 0.7311, 0.0839], ["O", 0.35, 0.9823, 0.6647], ["O", 0.9039, 0.5329, 0.1241], ["O", 0.5818, 0.9578, 0.1363], ["O", 0.9477, 0.9176, 0.9191], ["P", 0.0373, 0.2116, 0.2047], ["Hf", 0.1017, 0.4796, 0.5604], ["Hf", 0.3986, 0.027, 0.4843], ["O", 0.9255, 0.9826, 0.6505], ["O", 0.2168, 0.0321, 0.4607], ["O", 0.3398, 0.1952, 0.5516], ["P", 0.7104, 0.9366, 0.078], ["O", 0.4881, 0.1624, 0.1714], ["Hf", 0.3288, 0.2913, 0.7051], ["P", 0.0091, 0.525, 0.8504], ["O", 0.409, 0.9818, 0.2757], ["O", 0.0779, 0.5394, 0.7345], ["O", 0.2765, 0.4051, 0.0643], ["O", 0.6659, 0.4135, 0.8259], ["O", 0.0949, 0.4719, 0.9518], ["O", 0.7079, 0.8739, 0.4348], ["P", 0.9332, 0.253, 0.5229], ["Hf", 0.2801, 0.424, 0.2484], ["O", 0.3478, 0.8214, 0.835], ["O", 0.3078, 0.2203, 0.2995], ["O", 0.5077, 0.161, 0.3945], ["Hf", 0.4318, 0.6766, 0.9083], ["O", 0.751, 0.146, 0.6989], ["O", 0.0321, 0.1567, 0.5467], ["O", 0.9088, 0.3306, 0.6341], ["O", 0.4996, 0.5019, 0.9543], ["O", 0.523, 0.7293, 0.2939], ["Hf", 0.3168, 0.8084, 0.6502], ["O", 0.2169, 0.4046, 0.4158], ["O", 0.9127, 0.2699, 0.2113], ["O", 0.1125, 0.3316, 0.2005], ["O", 0.6007, 0.6428, 0.8333], ["O", 0.8542, 0.6867, 0.3547], ["O", 0.1888, 0.0289, 0.8748], ["P", 0.6248, 0.523, 0.901], ["O", 0.7241, 0.0137, 0.9686], ["Hf", 0.9647, 0.4454, 0.2537], ["O", 0.2998, 0.7612, 0.2614], ["P", 0.5898, 0.9214, 0.6962], ["O", 0.7944, 0.9677, 0.1817], ["O", 0.9032, 0.9894, 0.4253], ["O", 0.7206, 0.5523, 0.9944], ["O", 0.5444, 0.7997, 0.6532], ["P", 0.8294, 0.587, 0.4464], ["Hf", 0.7748, 0.0257, 0.5496], ["P", 0.2378, 0.4661, 0.9514], ["Hf", 0.063, 0.9547, 0.5169], ["O", 0.0768, 0.1459, 0.3161], ["Hf", 0.8053, 0.2975, 0.7821], ["O", 0.7135, 0.6214, 0.5097], ["O", 0.2711, 0.398, 0.8407], ["O", 0.7276, 0.9114, 0.706], ["O", 0.9646, 0.6463, 0.897], ["Hf", 0.1201, 0.746, 0.2289], ["O", 0.5749, 0.0119, 0.5879], ["P", 0.3855, 0.5557, 0.6048], ["O", 0.8227, 0.4726, 0.3701]]}, "structure_after_r2scan": {"lattice_angstrom": [[11.232, 0.478, 0.152], [0.478, 11.568, -0.036], [0.152, -0.036, 11.072]], "sites_fractional": [["O", 0.4184, 0.4307, 0.6311], ["P", 0.4499, 0.2121, 0.2879], ["O", 0.1434, 0.8549, 0.6019], ["O", 0.1347, 0.8333, 0.0885], ["Hf", 0.8462, 0.6587, 0.0445], ["P", 0.4619, 0.0098, 0.1542], ["O", 0.1211, 0.5522, 0.2468], ["O", 0.0489, 0.8638, 0.3492], ["O", 0.9231, 0.7377, 0.1858], ["O", 0.171, 0.3221, 0.629], ["Hf", 0.8435, 0.0393, 0.8272], ["O", 0.3783, 0.554, 0.223], ["P", 0.3982, 0.6836, 0.2165], ["O", 0.463, 0.3391, 0.268], ["O", 0.8845, 0.1906, 0.8903], ["Hf", 0.3674, 0.0129, 0.8488], ["Hf", 0.0901, 0.979, 0.0065], ["O", 0.4648, 0.5986, 0.5052], ["Hf", 0.5707, 0.7343, 0.4559], ["O", 0.3712, 0.6409, 0.7085], ["O", 0.9113, 0.4436, 0.8476], ["Hf", 0.8468, 0.8579, 0.322], ["O", 0.0616, 0.1304, 0.0986], ["O", 0.5431, 0.9477, 0.8054], ["O", 0.4109, 0.8408, 0.4913], ["O", 0.737, 0.8106, 0.0253], ["O", 0.0053, 0.3469, 0.4472], ["O", 0.9359, 0.5529, 0.5577], ["O", 0.3931, 0.1731, 0.8076], ["O", 0.8257, 0.2165, 0.4806], ["Hf", 0.1913, 0.2212, 0.4545], ["O", 0.3921, 0.9991, 0.0411], ["O", 0.2484, 0.5705, 0.5537], ["O", 0.2589, 0.5927, 0.944], ["O", 0.4152, 0.7228, 0.0842], ["O", 0.3502, 0.982, 0.6621], ["O", 0.9089, 0.509, 0.1034], ["O", 0.5873, 0.942, 0.1327], ["O", 0.9559, 0.9397, 0.9165], ["P", 0.0462, 0.2129, 0.2062], ["Hf", 0.1057, 0.4725, 0.5628], ["Hf", 0.4015, 0.0205, 0.4777], ["O", 0.9224, 0.0197, 0.6524], ["O", 0.2215, 0.0338, 0.4611], ["O", 0.3468, 0.1881, 0.5466], ["P", 0.7167, 0.9354, 0.0696], ["O", 0.4884, 0.1437, 0.1639], ["Hf", 0.3378, 0.2912, 0.696], ["P", 0.0114, 0.5209, 0.8543], ["O", 0.4116, 0.9729, 0.2731], ["O", 0.0844, 0.5329, 0.7393], ["O", 0.2831, 0.4034, 0.0601], ["O", 0.6682, 0.4289, 0.8421], ["O", 0.0991, 0.4605, 0.9506], ["O", 0.6834, 0.8365, 0.3786], ["P", 0.9376, 0.2618, 0.5278], ["Hf", 0.2811, 0.42, 0.2445], ["O", 0.3428, 0.8258, 0.8315], ["O", 0.3127, 0.2065, 0.3007], ["O", 0.5152, 0.1447, 0.3865], ["Hf", 0.4073, 0.6763, 0.907], ["O", 0.7382, 0.1755, 0.7132], ["O", 0.0375, 0.1617, 0.5435], ["O", 0.9124, 0.3275, 0.6465], ["O", 0.4918, 0.5107, 0.968], ["O", 0.5089, 0.7064, 0.286], ["Hf", 0.3084, 0.8204, 0.6476], ["O", 0.2152, 0.3957, 0.4134], ["O", 0.9227, 0.2795, 0.2155], ["O", 0.125, 0.3198, 0.1968], ["O", 0.5814, 0.6457, 0.8407], ["O", 0.8963, 0.7241, 0.4357], ["O", 0.1945, 0.0242, 0.8813], ["P", 0.6141, 0.5349, 0.916], ["O", 0.7164, 0.0213, 0.9676], ["Hf", 0.9768, 0.4474, 0.243], ["O", 0.2834, 0.7457, 0.272], ["P", 0.606, 0.9175, 0.6863], ["O", 0.8, 0.9598, 0.1712], ["O", 0.8712, 0.9884, 0.4347], ["O", 0.7029, 0.5688, 0.0099], ["O", 0.5831, 0.7998, 0.6368], ["P", 0.8479, 0.6084, 0.4671], ["Hf", 0.7668, 0.0673, 0.567], ["P", 0.2407, 0.4636, 0.9478], ["Hf", 0.0558, 0.9712, 0.5018], ["O", 0.0823, 0.1469, 0.3191], ["Hf", 0.8079, 0.3125, 0.7964], ["O", 0.7176, 0.6231, 0.5092], ["O", 0.2871, 0.401, 0.8353], ["O", 0.7403, 0.9317, 0.7033], ["O", 0.9643, 0.6411, 0.9045], ["Hf", 0.1082, 0.742, 0.2308], ["O", 0.582, 0.0103, 0.581], ["P", 0.3789, 0.5558, 0.5981], ["O", 0.8549, 0.5305, 0.3533]]}, "run_times": ["r²SCAN and HSE06 on the channel's crystal in our DFT code (4 atoms): 11 s on 16 vCPUs (Intel Xeon).", "melt, quench and vibrations of the glass with PET-MAD, 6 runs (96 atoms): 1,953 to 2,842 s each on 4 vCPUs (AMD EPYC).", "r²SCAN relaxation of the glass in our DFT code, 6 runs (96 atoms): 174 to 412 s each on 16 vCPUs (AMD EPYC, Intel Xeon).", "levels of the glass in our DFT code, once with HSE06 and twice with dielectric-dependent PBE0, 6 runs (96 atoms): 383 to 641 s each on 16 vCPUs (AMD EPYC, Intel Xeon).", "melt and quench of the insulator on the channel with PET-MAD, 10 runs (289 atoms): 849 to 1,989 s each on 16 vCPUs (AMD EPYC, Intel Xeon).", "r²SCAN relaxation of the stack in our DFT code, 10 runs (379 atoms): 580 to 1,267 s each on 16 vCPUs (Intel Xeon)."]}